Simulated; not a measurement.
{"property": "binding energies and charge levels of a defect pair", "host": "wurtzite ZnO", "formula": "ZnO", "space_group": "P6_3mc", "defect": "Cl on a site of O next to Sn on a site of Zn", "symbol": "Cl_O–Sn_Zn", "method": "The defects' values and the gaps are calculated by DFT, and not measured. The main ones are the hybrid HSE06's, with PBE0's and r²SCAN's beside them where those were obtained. The program is the DFT code, a plane-wave PAW code, at 420 eV, with one mean-value k-point in each supercell. In every functional the cell is held at r²SCAN's lattice, and the host's sites and the distances between them are r²SCAN's. At each charge r²SCAN relaxed many starts in the small cell (sites, bonds made or broken, spins and random moves), and the best of those in the main cell. HSE06 then relaxed the best few at the charges that might be stable, with further starts where a carrier might settle on one atom. PBE0, whose gap is wider, relaxed HSE06's lowest states again. Charged cells have Kumagai and Oba's correction (Phys. Rev. B 89, 195205), by our own code, with the static permittivity. Band edges are the perfect crystal's in the same functional, a hybrid's from a coarse mesh plus r²SCAN's change to a fine one, and they aren't shifted to the measured gap. As a check of the size, r²SCAN's lowest structures were relaxed again in the large cell. There is no spin–orbit coupling, dispersion term or vibrational energy. Each run's spin is collinear and fixed. Open shells with no net spin were tried only on dangling bonds in a covalent crystal, or where some moments had turned over by themselves. Holes on separate anions were mostly tried only with parallel spins, so their net spin is undecided.", "known_error": "Against 60 measured levels of pairs, most of them in Si and none a deep one in an oxide, this method's HSE06 missed by 0.09 eV on average and by at most 0.42, so close levels or spins may be in the wrong order, and 14 of the 60 came out metastable or at or beyond a band's edge. Against 18 measured binding energies HSE06 missed by 0.21 eV on average and by at most 0.74, nearly always binding too strongly. Other functionals' values weren't checked against measurements. Levels in wide-gap oxides and nitrides are probably less sure, since they move with the share of exact exchange. The large cell moved about 95% of r²SCAN's levels and bindings by 0.09 eV or less, though it tends to move a layered host's further. Searching 61 defects again, with three times the random moves, found a lower state in HSE06 for 5 of them, by 0.2 to 0.5 eV, and at 7 of 183 stable charges.", "definitions": "The two parts are nearest neighbours of their kinds of site, and an interstitial lies beside its partner or on an atom beside it. A binding energy is the separate parts' energy less the pair's, so it's positive where they attract. At a fixed charge the parts share it in the cheapest way that their counted states allow, which may leave a hole (h⁺) or an electron (e⁻) to the crystal. At a given Fermi level each has its own stable charge, and electrons come and go at that level. A neutral defect is the lowest of its neutral state and its charged ones with their carriers given to the crystal, at the band's edge or self-trapped. Each charge has the lowest sites, shape and spin that were found for it, so a level may join states on unlike sites. Levels are thermodynamic. Stable charges, structures and unlabelled values are HSE06's. A level at or just beyond an edge is of a localised state, and may lie inside the real gap, above all where HSE06's is too narrow. Another functional's values are for the same charges, from its own valence band, and may lie outside its own gap. They're left out where no such state was obtained in it, or its lowest isn't counted. A state isn't counted if a carrier has over 30% of its weight spread on the far half of the atoms, so shallow, hydrogen-like levels are missing, and such a donor or acceptor shows as charged across the gap. Nor is one in which the host breaks down at an extreme charge, by joining its anions with more holes than the parts bring or by further atoms leaving their sites, though most that have a milder charge's shape do count, as do most pairs with v_O at +2. Such states weren't searched in full. A state's energy is its cell's less the perfect cell's, with its electrons exchanged at the valence band's top and no reservoir for its atoms. Its nearest atoms are in Å from its middle. An atom's moment is the spin in its share of the cell, which can be a neighbour's dangling bond's. A small v is a vacancy.", "notes_with_values_in_HSE06_unless_they_name_another_method": [], "band_gap_eV": {"HSE06": 2.53, "PBE0": 3.21, "r2SCAN": 1.24}, "binding_energies": {"at_fixed_charge": [{"reaction": "Cl_O(+1) + Sn_Zn(+2) → Cl_O–Sn_Zn(+3)", "binding_eV": {"HSE06": -1.22, "PBE0": -1.22, "r2SCAN": -1.21, "r2SCAN_in_the_large_cell": -1.2}}, {"reaction": "Cl_O(+1) + Sn_Zn(+1) + e⁻ → Cl_O–Sn_Zn(+1)", "binding_eV": {"HSE06": -0.42}}], "by_fermi_level_in_HSE06": [{"fermi_level": "the valence band's top", "reaction": "Cl_O(+1) + Sn_Zn(+2) → Cl_O–Sn_Zn(+3)", "binding_eV": {"HSE06": -1.22}}, {"fermi_level": "mid-gap", "reaction": "Cl_O(+1) + Sn_Zn(+2) → Cl_O–Sn_Zn(+3)", "binding_eV": {"HSE06": -1.22}}, {"fermi_level": "the conduction band's bottom", "reaction": "Cl_O(+1) + Sn_Zn(+1) + e⁻ → Cl_O–Sn_Zn(+1)", "binding_eV": {"HSE06": -0.42}}], "between_neutral_defects_in_HSE06": {"binding_eV": {"HSE06": -0.42}, "with_their_carriers_in_the_crystal": ["Cl_O–Sn_Zn(+1)", "Cl_O(+1)", "Sn_Zn(+1)"]}, "further_apart_in_r2SCAN": {"charge": 3, "about": "Some pairings beyond nearest neighbours, on the nearest pair's kinds of site, each relaxed once at its spin, with no search. A negative energy means that it's bound more strongly.", "pairings": [{"sites_apart_Å": 3.23, "energy_above_the_nearest_pair_eV": {"r2SCAN": -0.39}}, {"sites_apart_Å": 3.79, "energy_above_the_nearest_pair_eV": {"r2SCAN": -0.5}}, {"sites_apart_Å": 3.79, "energy_above_the_nearest_pair_eV": {"r2SCAN": -0.49}}, {"sites_apart_Å": 4.57, "energy_above_the_nearest_pair_eV": {"r2SCAN": -0.55}}, {"sites_apart_Å": 4.57, "energy_above_the_nearest_pair_eV": {"r2SCAN": -0.53}}, {"sites_apart_Å": 4.57, "energy_above_the_nearest_pair_eV": {"r2SCAN": -0.51}}]}}, "stable_charges_in_HSE06": [3, 1], "charge_transition_levels": [{"transition": "(+3/+1)", "above_valence_band_eV": {"HSE06": 2.02, "PBE0": 2.39, "r2SCAN": 1.06, "r2SCAN_in_the_large_cell": 1.04}, "below_conduction_band_in_HSE06_eV": 0.51}], "levels_of_metastable_charges_between": [{"transition": "(+3/+2)", "above_valence_band_eV": {"HSE06": 2.14}, "below_conduction_band_in_HSE06_eV": 0.39}, {"transition": "(+2/+1)", "above_valence_band_eV": {"HSE06": 1.9}, "below_conduction_band_in_HSE06_eV": 0.63}], "parts_alone": {"Cl_O": {"stable_charges_in_HSE06": [1], "charge_transition_levels": []}, "Sn_Zn": {"stable_charges_in_HSE06": [2, 1], "charge_transition_levels": [{"transition": "(+2/+1)", "above_valence_band_eV": {"HSE06": 2.31, "PBE0": 2.7, "r2SCAN": 1.24, "r2SCAN_in_the_large_cell": 1.18}, "below_conduction_band_in_HSE06_eV": 0.22}], "levels_at_or_just_beyond_an_edge_in_HSE06": [{"transition": "(+1/0)", "above_valence_band_eV": {"HSE06": 2.59, "PBE0": 2.96, "r2SCAN": 1.53, "r2SCAN_in_the_large_cell": 1.42}, "below_conduction_band_in_HSE06_eV": -0.06, "below_conduction_band_in_PBE0_eV": 0.25}]}}, "states": [{"method": "HSE06", "charge": 3, "stable_for_fermi_levels_eV": [0.0, 2.02], "net_spin_μB": 0, "structure": "One Sn lies 0.68 Å from a 4-fold site of Zn, with 4 O at 1.96 to 2.07 Å and 1 Cl at 2.53 Å. One Cl lies on a 4-fold site of O, with 3 Zn at 2.44 Å and 1 Sn at 2.53 Å. Those two atoms are 2.53 Å apart. Of the host's other atoms, these have drawn apart: O–Zn from 1.98 to 2.73 Å.", "energy_eV": {"HSE06": -3226.677}, "of_which_Kumagai_Oba_correction_eV": 2.078, "nearest_atoms": ["Sn 0.00 0.00 -1.26", "Cl 0.00 0.00 1.26", "O 0.00 -1.96 -1.27", "O -1.69 0.98 -1.26", "O 1.69 0.99 -1.26", "O 0.00 0.01 -3.34", "Zn 0.00 -2.26 2.16", "Zn 1.95 1.14 2.17", "Zn -1.95 1.14 2.17"]}, {"method": "HSE06", "charge": 2, "stable_for_fermi_levels_eV": null, "net_spin_μB": 1, "structure": "One Sn lies 0.72 Å from a 4-fold site of Zn, with 4 O at 2.02 to 2.20 Å and 1 Cl at 2.67 Å. One Cl lies on a 4-fold site of O, with 3 Zn at 2.39 Å and 1 Sn at 2.67 Å. Those two atoms are 2.67 Å apart. Its largest moments, in μB, are 0.21 on Sn, 0.10 on O, 0.10 on O and 0.10 on O.", "energy_eV": {"HSE06": -3224.536}, "of_which_Kumagai_Oba_correction_eV": 1.07}, {"method": "HSE06", "charge": 1, "stable_for_fermi_levels_eV": [2.02, 2.53], "net_spin_μB": 0, "structure": "One Sn lies on a 4-fold site of Zn, with 3 O at 2.10 to 2.11 Å and 1 Cl at 2.88 Å. One Cl lies 0.98 Å from a 4-fold site of O, with 5 Zn at 2.32 to 2.95 Å, 4 O at 2.77 to 2.88 Å and 1 Sn at 2.88 Å. Those two atoms are 2.88 Å apart.", "energy_eV": {"HSE06": -3222.631}, "of_which_Kumagai_Oba_correction_eV": 0.365, "nearest_atoms": ["Sn 0.00 -1.33 0.56", "Cl 0.00 1.33 -0.56", "O -1.64 -2.45 -0.11", "O 1.64 -2.45 -0.11", "O 0.00 -1.52 2.66", "Zn 1.95 1.65 0.65", "Zn -1.95 1.65 0.65", "Zn 0.00 0.49 -2.75"], "next_state_found": {"method": "HSE06", "higher_by_eV": {"HSE06": 0.04}, "net_spin_μB": 0, "structure": "One Cl lies on a 4-fold site of O, with 3 Zn at 2.40 to 2.44 Å and 1 Sn at 2.66 Å. One Sn lies 0.80 Å from a 4-fold site of Zn, with 3 O at 2.13 to 2.15 Å and 1 Cl at 2.66 Å. Those two atoms are 2.66 Å apart."}}], "search": {"charges_tried": [-1, 0, 1, 2, 3, 4, 5], "r2SCAN_relaxations_in_the_small_cell": 378, "r2SCAN_relaxations_in_the_main_cell": 21, "HSE06_relaxations": 7}, "host_crystal": {"lattice": "relaxed in r²SCAN", "primitive_cell_Å": ["3.2351 0.0000 0.0000", "-1.6176 2.8017 0.0000", "0.0000 0.0000 5.2112"], "atoms_Å": ["Zn 0.0000 1.8678 5.2096", "Zn 1.6176 0.9339 2.6040", "O 0.0000 1.8678 1.9767", "O 1.6176 0.9339 4.5823"], "static_permittivity_in_r2SCAN_xx_yy_zz": [8.8, 8.8, 9.7], "supercells": {"small": {"atoms": 72, "nearest_image_Å": 10}, "main": {"atoms": 140, "nearest_image_Å": 12.4, "matrix": [[2, 4, -1], [1, -3, -1], [-4, -3, -1]], "k_point": [0.23, -0.23, 0.25]}, "large": {"atoms": 280, "nearest_image_Å": 16}}}, "run_times": ["search of many r²SCAN relaxations, four at a time, in the small cell, 11 runs (72 atoms): 287 to 1,629 s each on 16 vCPUs (AMD EPYC, Intel Xeon).", "r²SCAN relaxation, in the main cell, 29 runs: 40 to 219 s each on 8 vCPUs (AMD EPYC, Intel Xeon).", "HSE06 band edges, in the primitive cell (4 atoms): 8 s on 32 vCPUs (AMD EPYC).", "r²SCAN band edges, in the primitive cell, 2 runs (4 atoms): 5 to 10 s each on 32 vCPUs (AMD EPYC).", "HSE06 relaxation, in the main cell, 8 runs: 5 to 19 s each on one H100.", "r²SCAN relaxation, in the large cell: 57 s on 32 vCPUs (AMD EPYC).", "r²SCAN relaxation, in the large cell, 2 runs: 6 s each on one H100.", "PBE0 relaxation, in the main cell, 3 runs: 5 to 6 s each on one H100.", "PBE0 band edges, in the primitive cell (4 atoms): 7 s on 32 vCPUs (AMD EPYC)."]}